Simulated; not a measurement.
{"formula": "Cs5TaS4Br2", "space_group": "Amm2", "property": "refractive index and optical absorption", "method": {"name": "r²SCAN+rVV10 by independent particles, moved to HSE06's gap, without excitons, local fields, phonons or spin–orbit coupling", "program": "dft", "known_error": "In our tests on 54 crystals with direct gaps over 1.2 eV, it missed the refractive index measured below the gap by 3% on average, while Abbe numbers were about a quarter too high, and absorption near the edge was often only half the measured."}, "notes": ["The onsets share the error of HSE06's gap. We have no test on such crystals, and in our tests on other compounds of early transition metals HSE06 was usually wider than the measured gap, mostly an edge of absorption, by 0.4 to 1.0 eV.", "Coordinates of k are in the reciprocal axes of the conventional cell.", "The remaining notes are on the crystal's structure and ground state.", "The gap in r²SCAN+rVV10 is typically 20 to 30% too narrow, by our tests."], "structure": {"cell": {"a": 10.5, "b": 11.51, "c": 8.182}, "sites": [["Cs", "2a", 0, 0, 0], ["Cs", "8f", 0.2701, 0.1863, 0.4577], ["Ta", "2b", 0.5, 0, 0.9363], ["S", "4c", 0.3214, 0, 0.0956], ["S", "4e", 0.5, 0.1579, 0.7692], ["Br", "4d", 0, 0.2271, 0.7131]], "relaxed_in": "r²SCAN+rVV10", "starting_structure": "a calculated one from the Alexandria database"}, "values": {"refractive_index_at_long_wavelengths": 1.82, "electronic_permittivity": 3.32, "refractive_index_at_589_nm": 1.88, "refractive_index_at_589_nm_by_polarisation": {"along a": 1.89, "along b": 1.87, "along c": 1.88}, "birefringence_at_long_wavelengths": 0.019, "birefringence_at_589_nm": 0.021, "abbe_number": 18, "onset_of_direct_absorption_at_1_per_μm_eV": 4.08, "onset_above_band_gap_eV": 0.1, "onset_of_direct_absorption_at_10_per_μm_eV": 4.17, "direct_absorption_at_589_nm_per_μm": 0, "efficiency_of_an_ideal_solar_cell_0.5_μm_thick_by_direct_absorption_percent": 0.0}, "ground_state": {"method": "r²SCAN+rVV10", "program": "dft", "energy_above_hull_meV_per_atom": 76, "magnetic_order": "none"}, "notes_on_the_results": {"notes": ["Every transition is moved up by 0.64 eV, which makes the least direct gap 4.06 eV, as in HSE06. The band gap in HSE06 is 3.99 eV, and without phonons nothing is absorbed between the two.", "The transition across r²SCAN+rVV10's least direct gap, at the zone-boundary point k = (0.5, 1, 0), is weak: its Kane energy 2|p|²/m is 0.20 eV, as a mean over polarisations (0.61 along a, 0.00 along b and 0.00 along c). The first transition at that point whose mean Kane energy is 1 eV or more lies 0.08 eV higher.", "The polarisations' onsets lie close together: their spread, from where one reaches 1 per μm to where all do, is 0.03 eV.", "Up to 11 eV, the mean ε₂, smoothed by 0.1 eV, has 5 peaks, of which the lowest in energy and the most prominent are 3.5 at 4.4 eV, 3.1 at 5.0 eV, 3.0 at 6.7 eV and 4.1 at 7.4 eV."]}, "run_times": {"this_property": ["HSE06 single point with band energies (12 atoms, 16 k-points, bands at 3 k-points): 20 s on 16 vCPUs (Intel Xeon).", "r²SCAN+rVV10 single point with independent-particle optics (12 atoms, 48 k-points, 136 bands, k·p interpolation between the k-points): 56 s on 4 vCPUs (Intel Xeon).", "r²SCAN+rVV10 single point with independent-particle optics (12 atoms, 48 k-points, 1 k-point for the optics, 37 empty bands): 41 s on 4 vCPUs (Intel Xeon).", "Together these used 12 vCPU-minutes."]}}